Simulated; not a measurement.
{"formula": "Ca3Al2Ge3", "space_group": "Cmcm", "property": "Bader charges", "method": {"name": "r²SCAN, with Bader's analysis of the density", "program": "our DFT code", "known_error": "In our tests on over 100 crystals, our DFT code's and VASP's mean charges of an element differed by 0.01 e in the median, and by about 0.3 e at most, in perchlorates, where our DFT code's match a calculation with all the electrons."}, "notes": ["Sites are numbered by element in the order of the structure's list, and are given only where an element's atoms differ by 0.05 e or more.", "A Bader charge is not an oxidation state: in a salt it's usually smaller, and in an alloy it also counts how the atoms share the space.", "Our own script averages the atoms' charges, and gives any maximum of the density on a bond between two like atoms of a non-metal or metalloid to those atoms.", "Electrons between the atoms, as in an electride, count as an atom's unless the density has a maximum there."], "caution": "The crystal's structure or ground state is in some doubt; see the notes after the results.", "structure": {"cell": {"a": 4.258, "b": 11.853, "c": 14.44}, "sites": [["Ca", "4c", 0, 0.1639, 0.25], ["Ca", "8f", 0, 0.4351, 0.1113], ["Al", "8f", 0, 0.261, 0.5906], ["Ge", "4c", 0, 0.8492, 0.25], ["Ge", "8f", 0, 0.127, 0.0507]], "relaxed_in": "r²SCAN", "starting_structure": "a calculated one from the Alexandria database"}, "values": {"mean_charges_e": {"Ca": 1.35, "Al": 1.36, "Ge": -2.26}, "charges_of_unlike_sites_e": {"Ca1": 1.31, "Ca2": 1.37}, "mean_basin_volumes_Å3": {"Ca": 15.2, "Al": 11.9, "Ge": 37.6}}, "ground_state": {"method": "r²SCAN", "program": "our DFT code", "energy_above_hull_meV_per_atom": 53, "magnetic_order": "none"}, "notes_on_the_results": {"notes": ["The remaining notes are on the crystal's structure and ground state.", "The crystal lies 53 meV per atom above another structure of this formula, one from the Materials Project in space group Pnma.", "The ground state's bands, in r²SCAN, touch or overlap only slightly, and that functional can close a real gap."]}, "run_times": {"this_property": ["Our DFT code, r²SCAN single point with Bader charges (16 atoms, 288 k-points): 37 s on 16 vCPUs (Intel Xeon)."]}}